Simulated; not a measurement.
{"formula": "Sr4Se3S", "space_group": "P4/mmm", "property": "dielectric response", "method": {"name": "r²SCAN perturbation theory for the field, and r²SCAN+rVV10 finite displacements for the vibrations, at 0 K", "program": "dft", "known_error": "In our tests against measurements, in r²SCAN, electronic permittivities of main-group and closed-shell compounds were typically 4% too high (65 crystals), and static ones under 20 were 4% off (85, mostly measured at room temperature)."}, "notes": ["The indices and the reflectance, at normal incidence, hold well below the gap and above the vibrations, and the polarisability is by Clausius and Mossotti's relation. A single permittivity is a mean over directions, and the single index and the reflectance follow from the mean electronic permittivity. The principal indices are listed lowest first, and the birefringence is their spread.", "Tensors have x along a and y in the plane of a and b, and a Born tensor is that of the atom at its site's listed position, with a row for each direction of the field. An element's sites are numbered in the structure's order.", "The listed frequencies are harmonic, at Γ and transverse, with each degenerate set given once. Stability away from Γ wasn't calculated.", "The remaining notes are on the crystal's structure and ground state.", "The gap in r²SCAN+rVV10 is typically 20 to 30% too narrow, by our tests."], "values": {"static_permittivity": 10.4, "electronic_permittivity": 4.61, "ionic_permittivity": 5.76, "refractive_index": 2.15, "principal_refractive_indices": [2.147, 2.148, 2.148], "birefringence": 0.001, "reflectance_below_the_gap": 0.133, "electronic_polarisability_Å3_per_formula_unit": 30.9, "static_permittivity_tensor": [[10.4, 0, 0], [0, 10.4, 0], [0, 0, 10.2]], "electronic_permittivity_tensor": [[4.62, 0, 0], [0, 4.62, 0], [0, 0, 4.61]], "born_charges_e": [{"site": "Sr1", "mean": 2.33, "tensor": [[2.35, 0, 0], [0, 2.35, 0], [0, 0, 2.27]]}, {"site": "Sr2", "mean": 2.38, "tensor": [[2.33, 0, 0], [0, 2.33, 0], [0, 0, 2.47]]}, {"site": "Sr3", "mean": 2.34, "tensor": [[2.35, 0, 0], [0, 2.35, 0], [0, 0, 2.33]]}, {"site": "Se1", "mean": -2.33, "tensor": [[-2.36, 0, 0], [0, -2.36, 0], [0, 0, -2.27]]}, {"site": "Se2", "mean": -2.31, "tensor": [[-2.32, 0, 0], [0, -2.32, 0], [0, 0, -2.29]]}, {"site": "S", "mean": -2.44, "tensor": [[-2.38, 0, 0], [0, -2.38, 0], [0, 0, -2.55]]}], "infrared_active_frequencies_cm-1": [54, 74, 112, 121, 143, 150, 153, 162, 164, 228], "permittivity_that_each_adds": [0.03, 0.12, 0.05, 0.15, 1.34, 2.79, 0.12, 0.83, 0.11, 0.23], "other_optical_frequencies_cm-1": [52, 114, 152, 167], "highest_polar_longitudinal_frequency_cm-1": 259}, "structure": {"cell": {"a": 4.377, "c": 12.371}, "sites": [["Sr", "1a", 0, 0, 0], ["Sr", "1b", 0, 0, 0.5], ["Sr", "2h", 0.5, 0.5, 0.2549], ["Se", "1c", 0.5, 0.5, 0], ["Se", "2g", 0, 0, 0.2516], ["S", "1d", 0.5, 0.5, 0.5]], "relaxed_in": "r²SCAN+rVV10", "starting_structure": "a calculated one from the Open Quantum Materials Database"}, "ground_state": {"method": "r²SCAN+rVV10", "program": "dft", "energy_above_hull_meV_per_atom": 8, "magnetic_order": "none"}, "notes_on_the_results": {"notes": ["Of the 5.76 that the ions add to the mean permittivity, 2.79 comes from the vibration at 150 cm⁻¹ (kinetic energy 51% Se and 48% Sr), 1.34 from that at 143 cm⁻¹ (55% Sr and 40% Se) and 0.83 from that at 162 cm⁻¹ (80% S and 18% Sr). The lowest vibration that adds 0.1 or more is at 74 cm⁻¹ (68% Sr and 26% Se), and adds 0.12. The polar vibrations' mean frequency, weighted by what each adds and taken over inverse squares, is 146 cm⁻¹.", "The lowest optical vibration's kinetic energy is 52% Sr and 48% Se, and the highest one's 83% S and 14% Sr.", "The structure's symmetry forbids piezoelectricity."]}, "run_times": {"this_property": ["r²SCAN+rVV10 finite-difference Γ-point phonons with their ground state (8 atoms, 72 k-points): 19 s on 16 vCPUs (AMD EPYC).", "r²SCAN DFPT permittivity and Born charges with their ground state (8 atoms, 72 k-points, further k-points of its own for the field's response): 9 s on 16 vCPUs (AMD EPYC).", "Together these used 7.5 vCPU-minutes."]}}